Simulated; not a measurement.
{"property": "XPS core-level shifts at a defect", "host": "α-quartz SiO₂", "formula": "SiO2", "space_group": "P3_221", "defect": "Ge on a site of Si next to Mg on a site of Si", "symbol": "Ge_Si–Mg_Si(-2)", "charge": -2, "series": ["Core-level shifts of Ge in α-quartz SiO₂", "Core-level shifts of Mg in α-quartz SiO₂", "Core-level shifts of the host's atoms around a guest on a site of Si next to Mg on a site of Si in α-quartz SiO₂"], "method": "Every value is calculated by DFT, and not measured, in the plane-wave PAW program VASP 6.6.1. The cell has 144 sites, on a lattice from r²SCAN in our DFT code, with one mean-value k-point, a cutoff of 410 eV, a finer grid for the density than usual and the PAW files Ge_d_GW, Mg_GW, O and Si_GW. The start is the lowest state of this charge in an earlier search of many sites, shapes and spins, in r²SCAN and HSE06. Its relaxation is in the meta-GGA r²SCAN, as a closed shell. That state's bonds, charges and core levels are used to choose at most three atoms, within 5.5 Å of the defect. On that structure, r²SCAN, the screened hybrid HSE06 and the GGA PBEsol give each one's binding energy as the difference of two total energies (ΔSCF), without and with a whole core hole. Its electron leaves the cell, the valence electrons relax, and the atoms and the other core electrons are held. The hole has no spin, and there is no spin–orbit coupling. Such an energy holds a constant of the PAW file, so only its shift is given, from a reference in the same supercell. Our own code aligns each cell with the perfect one by its far atoms' core levels, and takes out the potential of a charged defect's images, as Kumagai and Oba's point charges (Phys. Rev. B 89, 195205) in the crystal's calculated static permittivity. Bader charges are from critic2, with the smooth valence density summed in the whole density's basins, so they can differ from all-electron ones. The warm-ups start from neutral atoms' density, which in a charged cell draws a harmless warning from VASP's mixer (BRMIX).", "definitions": "A positive shift is to a higher binding energy. It's that between two peaks of one sample, with one Fermi level, in the limit of few defects. A defect that moves the Fermi level also moves all the peaks together, which isn't counted. A charged defect's own potential is counted, with no screening by free carriers or by a nearby defect of the other sign. The initial-state part is from the Kohn–Sham core level in the ground state, and the screening part is the rest, which is negative where the electrons screen the hole better than at the reference. The final state is the one that an SCF with a closed shell reached, and there are no satellites, widths or intensities. Few atoms lie beside a dilute defect, so a shift doesn't show that its peak could be seen. A small v is a vacancy.", "lab_check": "This method missed its lab check, whose mark was a mean miss of 25%. On 36 shifts of a host's atom with one or two known bonds changed, r²SCAN's mean miss was 0.63 eV, or 56% of the measured shifts' mean size (59% in HSE06 and 52% in PBEsol). Of the 34 that were measured at 0.3 eV or more, it gave 33 the right sign and 1 almost no shift, but it gave the smaller shift of Si–H in silicon the wrong sign. All are lines of O, C, Si, Ge or As, so no metal's line was checked, and none was measured at a lone defect in a bulk crystal. They are of the same bond at a surface, at an interface or in a film, where its strain, screening and charge differ. Our shift was too large in 13 of the 14 where our defect was charged (mostly O–H), and too small in 15 of the 22 where it was neutral. On 6 shifts between two forms of a guest, mostly in heavily doped or implanted samples, r²SCAN's mean miss was 2.55 eV (89%), with every sign right. Most of that miss is from two shifts in SiO₂ between forms of opposite charge, which it made about 2.5 times too large.", "known_error": "In our tests in r²SCAN, a cell about twice as large moved 35 shifts at 16 charged defects by a mean 0.02 eV (1.5% of their mean size) and at most 0.08, and 12 shifts at 6 neutral ones by a mean 0.04 eV (6%) and at most 0.15, at a deep defect in silicon. A cutoff of 600 eV with harder PAW files for the light elements moved 20 shifts by a mean 0.01 eV (0.7%). Like atoms' core levels in the perfect cells differ by up to 0.04 eV, and mostly by under 0.01, so a shift of under 0.1 eV means little. Searching 61 defects again, with three times the random moves, found a lower state at 7 of their 183 stable charges (4%).", "notes": ["In our test on one pair of gas molecules, the frozen core of this PAW file for Mg made the Mg 2p shift 13% larger than all-electron ΔSCF's in PySCF."], "lines": [{"line": "Ge 2p", "atom": "Ge1", "which": "the defect's own Ge", "neighbours_in_r²SCAN": "4 O at 1.68 to 1.78 Å", "Bader_charge_in_r²SCAN_e": 2.5, "against": "the line of Ge_Si(0) in the same crystal", "shift_eV": {"r²SCAN": -2.5, "HSE06": -2.52, "PBEsol": -2.45}, "agreement_between_methods": "The three methods agree on the sign. They span 0.07 eV, or 3% of their mean size.", "parts_in_r²SCAN_eV": {"initial_state": -2.48, "screening": -0.02}, "alignment_and_images_included_in_r²SCAN_eV": -1.46, "reference_sites_in_r²SCAN": [{"neighbours": "4 O at 1.73 to 1.74 Å", "Bader_charge_e": 2.58}]}, {"line": "Mg 2p", "atom": "Mg2", "which": "the defect's own Mg", "neighbours_in_r²SCAN": "4 O at 1.88 to 1.92 Å", "Bader_charge_in_r²SCAN_e": 1.67, "against": "the line of Mg_Si(-2) in the same crystal", "shift_eV": {"r²SCAN": 0.11, "HSE06": 0.1, "PBEsol": 0.1}, "agreement_between_methods": "The three methods don't settle the sign, as at least one is within 0.1 eV of zero. They span 0.01 eV, or 10% of their mean size.", "parts_in_r²SCAN_eV": {"initial_state": 0.16, "screening": -0.05}, "alignment_and_images_included_in_r²SCAN_eV": 0.03, "reference_sites_in_r²SCAN": [{"neighbours": "4 O at 1.89 to 1.90 Å", "Bader_charge_e": 1.67}]}, {"line": "O 1s", "atom": "O3", "which": "the O whose bonds the defect changes most, or one of several such, which is on or near a site of its own, 1.7 Å from the nearest part of the defect", "neighbours_in_r²SCAN": "1 Ge at 1.68 Å and 1 Mg at 1.92 Å", "Bader_charge_in_r²SCAN_e": -1.31, "against": "the line of O in the perfect crystal", "shift_eV": {"r²SCAN": -4.12, "HSE06": -4.15, "PBEsol": -3.99}, "agreement_between_methods": "The three methods agree on the sign. They span 0.16 eV, or 4% of their mean size.", "parts_in_r²SCAN_eV": {"initial_state": -3.36, "screening": -0.76}, "alignment_and_images_included_in_r²SCAN_eV": -1.49, "reference_sites_in_r²SCAN": [{"neighbours": "2 Si at 1.61 to 1.62 Å", "Bader_charge_e": -1.63}]}], "structure_in_r²SCAN": {"shape": "One Ge lies on a 4-fold site of Si, with 4 O at 1.68 to 1.78 Å. One Mg lies on a 4-fold site of Si, with 4 O at 1.88 to 1.92 Å. Those two atoms are 3.15 Å apart.", "largest_force_eV_per_Å": 0.02, "triplet_above_the_closed_shell_at_this_structure_and_k_point_eV": 5.63, "nearest_and_most_shifted_atoms": {"columns": "atom, x, y and z (Å from the defect's middle), Bader charge (e), and initial-state shift (eV; Ge 2p, Mg 2p, O 1s and Si 2p) from its own site in the perfect crystal, or for one of the defect's own atoms from its reference", "rows": ["Ge1 0.837 -0.956 0.929 +2.50 -2.48", "Mg2 -0.837 0.957 -0.929 +1.67 +0.16", "O3 0.286 0.586 0.579 -1.31 -3.36", "O4 2.522 -0.941 1.451 -1.49 -1.64", "O5 0.826 -2.191 -0.339 -1.48 -1.68", "O6 -0.079 -1.734 2.240 -1.48 -1.64", "O7 -1.906 2.388 -0.344 -1.59 -3.91", "O8 -1.869 -0.540 -1.421 -1.60 -3.92", "O9 0.307 1.418 -2.369 -1.60 -3.95", "Si10 -1.569 -1.431 2.762 +3.25 -1.45", "Si11 -1.702 3.301 0.901 +3.23 -2.49", "Si12 0.823 2.830 -2.764 +3.23 -2.52", "Si13 -1.703 -1.470 -2.658 +3.23 -2.50", "Si14 1.793 -3.343 -0.878 +3.25 -1.36", "Si15 3.393 -1.439 2.693 +3.25 -1.35", "O16 -2.590 2.737 -3.319 -1.63 -1.34", "O17 -0.198 -1.625 -3.283 -1.63 -1.75"]}, "references": {"Ge_Si(0)": "One Ge lies on a 4-fold site of Si, with 4 O at 1.73 to 1.74 Å.", "Mg_Si(-2)": "One Mg lies on a 4-fold site of Si, with 4 O at 1.89 to 1.90 Å."}, "primitive_cell_Å": ["4.9192 0.0000 0.0000", "-2.4596 4.2602 0.0000", "0.0000 0.0000 5.4160"], "supercell_matrix": [[-2, 1, 0], [-2, -3, 0], [2, 1, 2]], "nearest_image_Å": 13}, "run_times": ["r²SCAN relaxation in VASP, with core levels and a triplet's single point, 3 runs (144 atoms): 1,149 to 2,115 s each on 16 vCPUs (AMD EPYC).", "r²SCAN relaxation of the perfect cell in VASP, with core levels (144 atoms): 308 s on 16 vCPUs (AMD EPYC).", "r²SCAN single point in VASP, and its Bader charges in critic2, 4 runs (144 atoms): 343 to 444 s each on 16 vCPUs (AMD EPYC).", "r²SCAN single points without a core hole and with each, in VASP, from a semilocal warm-up, 4 runs (144 atoms): 367 to 1,111 s each on 16 vCPUs (AMD EPYC).", "HSE06 single point without a core hole, in VASP, from a semilocal warm-up, 4 runs (144 atoms): 541 to 785 s each on 16 vCPUs (AMD EPYC, Intel Xeon).", "HSE06 single point with a core hole, in VASP, from a semilocal warm-up, 6 runs (144 atoms): 615 to 984 s each on 16 vCPUs (AMD EPYC, Intel Xeon).", "PBEsol single points without a core hole and with each, in VASP, from a semilocal warm-up, 4 runs (144 atoms): 124 to 357 s each on 16 vCPUs (AMD EPYC).", "PBEsol single point without a core hole, in VASP, from a semilocal warm-up (144 atoms): 79 s on 16 vCPUs (Intel Xeon)."]}